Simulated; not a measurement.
{"formula": "Rb2Tl3NpS6", "space_group": "C2/m", "property": "relaxed structure and formation energy", "method": {"name": "r²SCAN+rVV10", "program": "dft", "known_error": "On compounds of Pa to Cm in our tests, with or without rVV10, it missed over 50 measured formation enthalpies by 0.07 to 0.08 eV per atom and 147 volumes by 2.2% on average."}, "notes": ["A learned potential took the relaxation's first steps, and DFT finished it. No distortion of lower symmetry was looked for, except any that an order of spins or orbitals brings, so the crystal may be unstable against one.", "The values with spin–orbit coupling rest on a further run, with no atom moved. All the others leave it out. With Pa to Cm we haven't tested the coupling's effect on the formation energy against measurement, and it can differ much between functionals and between programs.", "The hull is built from a list of measured and predicted phases of these elements, in the same method. Most of those were relaxed by a learned potential and then loosely by DFT, which in a few left the potential's cell as it was.", "In our tests the cohesive energies of Th to Cm missed by up to 1 eV per atom.", "Without spin–orbit coupling, which lowers free atoms of Tl, Pb, Bi and Po, the cohesive energy is too high.", "A label such as Tl1 counts that element's sites, in the structure's order.", "The formation energy is relative to bcc Rb, hcp Tl, α-Np and orthorhombic S₈.", "Our list of phases has no other structure of this formula, so none was compared.", "Neptunium has no stable isotope, so this crystal is radioactive.", "Without spin–orbit coupling, a narrow gap in r²SCAN+rVV10 of a compound of Sb, Te, Hg or Tl can be too wide as well as too narrow.", "With spin–orbit coupling a gap in r²SCAN+rVV10 is usually too narrow, so it needn't be nearer the real one than the gap without."], "values": {"formation_energy_eV_per_atom": -0.921, "energy_above_hull_meV_per_atom": 144, "cohesive_energy_eV_per_atom": 3.6, "band_gap_eV": 0.74, "gap_is_direct": false, "least_direct_gap_eV": 0.75, "density_g_per_cm3": 5.67, "volume_Å3_per_atom": 29.61, "magnetic_order": "none", "formation_energy_with_spin_orbit_eV_per_atom": -0.911, "band_gap_with_spin_orbit_eV": 0.54, "least_direct_gap_with_spin_orbit_eV": 0.6, "dimensions_of_bonding": 3, "is_polar": false, "nearest_neighbours_Å": {"Np–S": 2.48, "Tl–S": 2.93, "Rb–S": 3.25}, "neighbours": {"Rb": "6 S (2 at 3.25, 2 at 3.28 and 2 at 3.30 Å)", "Tl1": "6 S (4 at 3.05 and 2 at 3.62 Å)", "Tl2": "4 S (2 at 2.93 and 2 at 3.03 Å) [TlS₄, all to one side, with angles of 73, 86, 95 and 165°]", "Np": "6 S (4 at 2.48 and 2 at 2.56 Å) [NpS₆ octahedron]", "S1": "1 Np at 2.56 Å, 3 Tl (2 at 2.93 and 1 at 3.62 Å) and 2 Rb at 3.30 Å", "S2": "1 Np at 2.48 Å, 2 Tl at 3.03 and 3.05 Å and 2 Rb at 3.25 and 3.28 Å"}, "lowest_mixture_of_other_formulas": [{"formula": "RbTlS2", "space_group": "C2/c", "share_of_atoms": 0.429, "formation_energy_eV_per_atom": -0.799, "structure_is_from": "the Materials Project"}, {"formula": "Tl4NpS4", "space_group": "C2/m", "share_of_atoms": 0.321, "formation_energy_eV_per_atom": -0.96, "structure_is_from": "Alexandria"}, {"formula": "Rb2NpS3", "space_group": "C2/m", "share_of_atoms": 0.143, "formation_energy_eV_per_atom": -1.73, "structure_is_from": "Alexandria"}, {"formula": "RbNp2S6", "space_group": "Immm", "share_of_atoms": 0.107, "formation_energy_eV_per_atom": -1.56, "structure_is_from": "OQMD"}], "energy_above_that_mixture_meV_per_atom": 144}, "structure": {"cell": {"a": 7.81, "b": 13.528, "c": 7.187, "beta": 110.64}, "sites": [["Rb", "4g", 0, 0.1676, 0], ["Tl", "2c", 0, 0, 0.5], ["Tl", "4h", 0, 0.3413, 0.5], ["Np", "2b", 0, 0.5, 0], ["S", "4i", 0.3107, 0, 0.2269], ["S", "8j", 0.2027, 0.3714, 0.2135]], "relaxed_in": "r²SCAN+rVV10", "before_relaxation": {"source": "a calculated one from the Alexandria database", "space_group": "C2/m", "cell": {"a": 7.871, "b": 13.991, "c": 7.428, "beta": 110.59}, "sites": [["Rb", "4g", 0, 0.1704, 0], ["Tl", "2c", 0, 0, 0.5], ["Tl", "4h", 0, 0.3531, 0.5], ["Np", "2b", 0, 0.5, 0], ["S", "4i", 0.3073, 0, 0.2168], ["S", "8j", 0.1998, 0.3752, 0.2102]]}}, "notes_on_the_results": {"notes": ["Through its 6 S, Tl1 shares edges with 4 Tl and 2 Np, and corners with 2 Np. Through its 4 S, Tl2 shares edges with 3 Tl and 2 Np. Through its 6 S, Np shares edges with 6 Tl, and corners with 2 Tl. That count leaves out Rb.", "No moments survive from a start with parallel spins.", "The band gap is indirect, from a point near k = (0.2, 0, −0.06) to the zone-boundary point k = (0.5, 0.5, −0.5). The least direct gap lies at a point near k = (0.21, 0, −0.07). Here k is in the reciprocal axes of the conventional cell.", "Spin–orbit coupling changes the gap by at most a third, and on average narrows the direct gaps by under a third of the least one, so the bands are taken not to be inverted by it."]}, "run_times": {"relaxation_and_ground_state": ["The learned potential PET-OMat, first guess at the structure, which DFT may not use (12 atoms): 13 s on 4 vCPUs (AMD EPYC).", "r²SCAN+rVV10 single point, 2 runs (12 atoms): 54 s (36 k-points) and 2.2 min (24 k-points, spin-polarised) on 4 vCPUs (Intel Xeon).", "r²SCAN+rVV10 single point, 2 runs (12 atoms): 20 s (160 k-points) and 1.9 min (24 k-points, spin-polarised) on 16 vCPUs (Intel Xeon).", "r²SCAN+rVV10 relaxation, 2 runs (12 atoms): 38 s (120 k-points, 2 steps) and 71 s (60 k-points, 10 steps) on 16 vCPUs.", "r²SCAN+rVV10 single point with band energies, 2 runs (12 atoms, 80 k-points): 18 s (bands at 105 k-points) and 23 s (bands at 19 k-points) on 16 vCPUs (Intel Xeon).", "r²SCAN+rVV10+SOC single point with band energies, 2 runs (12 atoms, 36 k-points): 92 s (bands at 11 k-points) and 11 min (with a search for the band edges over many further k-points) on 16 vCPUs (Intel Xeon).", "Together these used 4.8 vCPU-hours."]}}